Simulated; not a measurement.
{"material": "amorphous Co₆₆B₂₂Ta₁₂", "nominal_atomic_percent": {"B": 22.0, "Co": 66.0, "Ta": 12.0}, "how_its_cells_were_made": "The learned potential PET-OMat-S 1.0 cooled 4 melts of about 100 atoms (starting temperature 3400 to 4100 K) at 94 to 110 K/ps, with its pressure corrected to DFT's, to 45% of their starting temperature, and then to 300 K in a few ps. VASP, in r²SCAN at one k-point, with collinear spin from a ferromagnetic start, then relaxed each glass's atoms and volume at 0 K. So fast a quench leaves more disorder than a real glass has, and the composition may really crystallise or unmix.", "cell": "Number 4 of 4. One cell's values scatter about the glass's.", "atoms_in_the_cell": {"B": 22, "Co": 66, "Ta": 12}, "structure": {"method": "A learned potential's quench, relaxed in r²SCAN by VASP.", "cubic_cell_side_angstrom": 10.128, "positions_angstrom": {"B": [[0.91, 5.36, 4.04], [7.28, 0.39, 8.32], [8.95, 6.18, 0.18], [3.83, 9.03, 1.84], [0.83, 0.35, 6.38], [1.6, 5.72, 7.28], [9.15, 7.44, 6.8], [8.08, 0.07, 5.6], [3.14, 2.43, 7.7], [7.55, 1.54, 4.65], [0.25, 0.22, 2.67], [8.48, 1.02, 9.45], [4.77, 4.58, 0.72], [0.64, 9.54, 1.08], [1.59, 3.26, 0.39], [7.25, 4.52, 7.45], [4.49, 2.17, 2.74], [10.05, 3.05, 1.14], [7.7, 9.57, 2.15], [5.84, 7.1, 9.3], [8.57, 6.6, 1.94], [7.27, 6.63, 4.87]], "Co": [[9.58, 8.4, 2.26], [8.92, 4.55, 1.98], [9.74, 3.97, 4.57], [2.79, 5.73, 3.36], [4.95, 8.69, 0.07], [6.69, 0.42, 0.16], [7.5, 8.02, 3.39], [6.37, 9.86, 4.42], [3.54, 5.34, 7.57], [8.26, 5.76, 6.25], [8.85, 8.77, 8.26], [5.73, 9.19, 2.25], [6.36, 4.79, 4.99], [1.99, 6.51, 9.26], [2.08, 9.68, 2.58], [7.61, 3.12, 5.94], [1.21, 1.46, 1.32], [9.93, 6.19, 8.25], [3.32, 2.92, 1.4], [0.43, 6.24, 5.83], [7.63, 6.59, 8.5], [3.87, 7.94, 8.12], [4.08, 0.49, 3.72], [1.96, 4.25, 5.77], [3.63, 1.59, 5.91], [8.37, 4.46, 9.31], [5.23, 4.09, 2.65], [2.66, 5.12, 1.02], [5.57, 2.31, 4.58], [6.46, 0.91, 6.58], [7.53, 3.48, 3.52], [2.59, 0.16, 7.58], [3.82, 3.64, 9.26], [3.35, 3.19, 3.97], [0.4, 4.84, 0.13], [5.68, 2.79, 0.37], [9.42, 2.2, 2.87], [3.02, 7.0, 5.78], [4.2, 6.18, 9.75], [0.2, 7.8, 10.11], [5.89, 4.76, 8.89], [5.44, 7.28, 4.5], [9.13, 6.33, 3.94], [2.36, 1.74, 9.4], [0.59, 6.19, 2.04], [9.74, 9.08, 5.72], [9.48, 1.64, 5.38], [6.3, 8.81, 8.19], [6.88, 5.52, 0.74], [1.32, 2.11, 7.02], [2.41, 7.46, 1.5], [0.37, 0.09, 9.23], [4.16, 5.03, 5.07], [8.05, 2.68, 0.7], [9.02, 0.46, 1.12], [3.61, 8.21, 3.68], [4.23, 0.78, 1.14], [8.73, 0.06, 3.69], [1.67, 4.06, 8.47], [7.23, 2.5, 8.48], [7.39, 8.3, 6.06], [2.23, 9.62, 5.21], [6.96, 5.77, 3.01], [1.26, 3.82, 2.58], [9.05, 0.95, 7.48], [10.01, 2.44, 9.31]], "Ta": [[1.32, 8.2, 7.37], [6.65, 1.48, 2.43], [1.16, 7.8, 4.05], [5.66, 6.46, 6.9], [4.82, 0.87, 8.65], [5.19, 3.33, 6.94], [1.46, 1.64, 4.22], [9.64, 3.8, 7.12], [7.56, 8.12, 0.42], [4.91, 6.73, 1.96], [2.58, 9.31, 9.92], [4.53, 9.26, 6.09]]}}, "density": {"method": "The volume that VASP's r²SCAN gave after the learned potential's quench.", "known_error": "Against 31 measured amorphous metals it was 3% high on average, and its root-mean-square error in a change was 9%.", "g_per_cm3": 10.1}}